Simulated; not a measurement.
{"formula": "AgOCN", "space_group": "P2_1/m", "property": "surface energy and band edges", "of": {"face": "(1 0 -1)", "termination": "O, with C at 0.20 Å beneath it as cut"}, "method": {"name": "r²SCAN+rVV10 on a slab, with HSE06 for the band edges that are marked so", "program": "dft", "known_error": "In our tests on ten faces, ionisation energies were on average 0.4 eV off in HSE06 and 0.8 in r²SCAN, and up to 1.1 and 1.7 too low (MgO), and seven faces' affinities 0.3 and 0.4 eV off on average, and up to 0.9 and 1.2; the surface energy is untested."}, "notes": ["Layers, chains or molecules can stay where the learned potential left them, with forces under the limit, so the outer atoms' moves are unsure.", "The cut breaks only long contacts, 9.8 Ag–O (2.93 Å) per nm², for the two new faces together.", "The slab is bare and stoichiometric. A learned potential (PET-OMat) chose its cut and starting positions, from which r²SCAN+rVV10 relaxed it, with its middle held. A reconstruction may have been missed.", "The remaining notes are on the crystal's structure and ground state.", "r²SCAN+rVV10 puts Cu's and Ag's filled d levels too high, so such a compound's gap is typically 0.6 to 1.1 eV too narrow, and can close."], "caution": "The crystal's structure or ground state is in some doubt; see the notes after the results.", "values": {"surface_energy_J_per_m2": 0.22, "ionisation_energy_eV": 6.02, "electron_affinity_eV": 2.71, "ionisation_energy_hse06_eV": 6.61, "electron_affinity_hse06_eV": 2.17, "gap_at_face_eV": 3.31, "tensile_surface_stress_averaged_over_directions_N_per_m": 0.2, "outer_atoms_move_out_from_slab_middle_A": {"O": 0.04}}, "structure": {"cell": {"a": 3.275, "b": 6.113, "c": 5.605, "beta": 86.41}, "sites": [["Ag", "2a", 0, 0, 0], ["C", "2e", 0.3186, 0.25, 0.4239], ["O", "2e", 0.4402, 0.25, 0.6191], ["N", "2e", 0.2045, 0.25, 0.2248]], "relaxed_in": "r²SCAN+rVV10", "starting_structure": "a measured one from the Crystallography Open Database", "slab": {"atoms": 48, "thickness_A": 16.5, "surface_cell": {"a": 6.11, "b": 6.67, "gamma": 90.0}}}, "ground_state": {"method": "r²SCAN+rVV10", "program": "dft", "energy_above_hull_meV_per_atom": 241, "magnetic_order": "none"}, "notes_on_the_results": {"notes": ["The remaining notes are on the crystal's structure and ground state.", "Its volume ends 6% smaller than in the measured structure from which it began. The calculation leaves out thermal and zero-point expansion.", "Learned potentials relaxed some other structures of this formula and put them higher, and DFT didn't calculate them, so one may still be lower."]}, "run_times": {"this_property": ["The learned potential PET-OMat, first guess at the structure, which DFT may not use (8 atoms): 12 s on 4 vCPUs (Intel Xeon).", "The learned potential PET-OMat, screening and relaxations of candidate slabs, 3 runs (at most 128 atoms): from 77 s (1 face) to 9.3 min (13 faces) on 16 vCPUs, summing to 13 min.", "r²SCAN+rVV10 relaxation in a fixed cell, 6 runs (cell with vacuum): from 10 s (32 atoms, 15 k-points, 2 steps) to 32 s (48 atoms, 9 k-points, 7 steps) on 16 vCPUs, summing to 2.0 min.", "r²SCAN+rVV10 single point, 6 runs (cell with vacuum): from 11 s (32 atoms, 16 k-points) to 22 s (48 atoms, 16 k-points) on 16 vCPUs, summing to 93 s.", "r²SCAN+rVV10 single point, 6 runs: from 6 s (8 atoms, 144 k-points) to 15 s (32 atoms, 6 k-points, cell with vacuum) on 4 vCPUs, summing to 69 s.", "r²SCAN+rVV10 single point with band energies, 3 runs (cell with vacuum): from 20 s (32 atoms, 28 k-points, bands at 28 k-points) to 34 s (48 atoms, 16 k-points, bands at 22 k-points) on 16 vCPUs (AMD EPYC), summing to 87 s.", "r²SCAN+rVV10 single point with band energies, 2 runs (8 atoms, bands at 1 k-point): 4 s (54 k-points) and 5 s (72 k-points) on 4 vCPUs (AMD EPYC).", "HSE06 single point with band energies (8 atoms, 54 k-points, bands at 1 k-point): 9 s on 16 vCPUs (AMD EPYC).", "HSE06 single point, 3 runs (cell with vacuum): from 91 s (24 atoms, 8 k-points) to 2.6 min (32 atoms, 6 k-points) on 16 vCPUs (AMD EPYC), summing to 5.8 min.", "Together these used 6.4 vCPU-hours.", "These runs were for 3 cuts of its faces together."]}}